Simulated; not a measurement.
{"formula": "Ba(VO)2(PO4)2", "space_group": "P2_1/c", "property": "electronic permittivity and Born charges", "method": {"name": "HSE06 perturbation theory, with the ions held, on the structure from r²SCAN+U (U = 1 eV on V), in its magnetic order", "program": "dft", "known_error": "In our tests of HSE06 on 15 magnetic insulators, beside four in which it gave no value or didn't finish, the electronic permittivity was typically 6% from the measured one, and no crystal's mean error was much over 10%, except in two compounds of Eu, whose values were 20 and 51% too high."}, "notes": ["The indices and the reflectance, at normal incidence, hold well below the gap and above the vibrations, and the polarisability is by Clausius and Mossotti's relation. A single permittivity is a mean over directions, and the single index and the reflectance follow from the mean electronic permittivity. The principal indices are listed lowest first, and the birefringence is their spread.", "Tensors have x along a and y in the plane of a and b, and a Born tensor is that of the atom at its site's listed position, with a row for each direction of the field. An element's sites are numbered in the structure's order.", "The structure's stability wasn't tested in HSE06.", "The remaining notes are on the crystal's structure and ground state.", "r²SCAN+U can choose the wrong magnetic order, or give one to a crystal that really has none.", "A U can give moments to a compound with one d electron that really has none, as it does the metal SrVO₃, and VO₂, whose ions really pair."], "structure": {"cell": {"a": 5.238, "b": 9.218, "c": 16.266, "beta": 92.77}, "sites": [["Ba", "4e", -0.0026, 0.2037, 0.1825], ["V", "4e", 0.1224, 0.684, 0.5639], ["V", "4e", 0.4567, 0.048, 0.3419], ["P", "4e", 0.3805, 0.094, 0.8299], ["P", "4e", 0.3885, 0.2031, 0.5255], ["O", "4e", 0.1368, 0.0713, 0.8779], ["O", "4e", 0.1511, 0.1958, 0.0248], ["O", "4e", 0.1698, 0.6708, 0.117], ["O", "4e", 0.1952, 0.5223, 0.8027], ["O", "4e", 0.347, 0.5152, 0.2585], ["O", "4e", 0.3553, 0.7141, 0.4728], ["O", "4e", 0.3614, 0.1042, 0.4512], ["O", "4e", 0.3739, 0.5569, 0.6195], ["O", "4e", 0.3746, 0.1239, 0.6091], ["O", "4e", 0.3907, 0.2506, 0.2958]], "relaxed_in": "r²SCAN+U (U = 1 eV on V)", "starting_structure": "a measured one from the Crystallography Open Database"}, "values": {"electronic_permittivity": 3.09, "refractive_index": 1.76, "principal_refractive_indices": [1.735, 1.746, 1.793], "birefringence": 0.058, "reflectance_below_the_gap": 0.076, "electronic_polarisability_Å3_per_formula_unit": 19.2, "electronic_permittivity_tensor": [[3.13, 0, 0.08], [0, 3.01, 0], [0.08, 0, 3.13]], "born_charges_e": [{"site": "Ba", "mean": 2.87, "tensor": [[2.68, -0.08, 0.04], [0.21, 2.96, -0.1], [0.05, -0.38, 2.97]]}, {"site": "V1", "mean": 3.49, "tensor": [[4.22, 0.31, 0.23], [0.18, 2.91, -0.31], [0.1, -0.16, 3.33]]}, {"site": "V2", "mean": 3.89, "tensor": [[3.43, -0.06, 0.27], [0.05, 3.95, 0.59], [0.39, -0.04, 4.3]]}, {"site": "P1", "mean": 3.9, "tensor": [[4.25, -0.12, -0.13], [0.23, 3.71, 0.47], [0.15, 0.43, 3.74]]}, {"site": "P2", "mean": 3.91, "tensor": [[4.26, -0.41, 0.06], [0.11, 3.41, -0.38], [-0.19, -0.34, 4.07]]}, {"site": "O1", "mean": -1.99, "tensor": [[-2.79, 0.25, 0.98], [0.25, -1.6, -0.43], [0.9, -0.29, -1.6]]}, {"site": "O2", "mean": -2.0, "tensor": [[-2.69, -0.78, -0.54], [-0.65, -1.35, -0.09], [-0.51, -0.15, -1.96]]}, {"site": "O3", "mean": -1.31, "tensor": [[-1.17, 0.52, -0.31], [0.49, -1.63, 0.69], [-0.27, 0.64, -1.13]]}, {"site": "O4", "mean": -1.58, "tensor": [[-1.96, 0.67, -0.62], [0.66, -1.54, 0.26], [-0.75, 0.25, -1.26]]}, {"site": "O5", "mean": -2.0, "tensor": [[-1.54, -0.03, 0.63], [0.09, -1.87, 0.99], [0.5, 0.77, -2.58]]}, {"site": "O6", "mean": -1.81, "tensor": [[-2.52, -0.59, 0.44], [-0.67, -1.2, 0.13], [0.58, 0.2, -1.72]]}, {"site": "O7", "mean": -1.78, "tensor": [[-1.09, 0.19, 0.23], [0.12, -1.47, -0.81], [0.28, -0.83, -2.78]]}, {"site": "O8", "mean": -1.81, "tensor": [[-2.46, 0.17, -0.9], [0.34, -1.41, 0.4], [-0.89, 0.22, -1.55]]}, {"site": "O9", "mean": -1.94, "tensor": [[-1.36, 0.61, -0.16], [0.43, -2.04, 0.87], [-0.06, 1.12, -2.42]]}, {"site": "O10", "mean": -1.84, "tensor": [[-1.26, 0.16, -0.22], [0.16, -2.84, -0.1], [-0.28, 0.13, -1.42]]}]}, "ground_state": {"method": "r²SCAN+U", "program": "dft", "energy_above_hull_meV_per_atom": 6, "magnetic_order": "antiferromagnetic"}, "run_times": {"this_property": ["HSE06 single point (120 atoms, 4 k-points, spin-polarised): 57 min on 32 vCPUs (Intel Xeon).", "HSE06 DFPT permittivity and Born charges with their ground state (120 atoms, 4 k-points, further k-points of its own for the field's response, spin-polarised): 71 min on 32 vCPUs (Intel Xeon).", "Together these used 68 vCPU-hours."]}}